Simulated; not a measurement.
{"formula": "PaWO4", "space_group": "I-4m2", "property": "Bader charges", "method": {"name": "r²SCAN+U (U = 3 eV on W), with Bader's analysis of the density", "program": "our DFT code", "known_error": "In our tests on over 100 crystals, our DFT code's and VASP's mean charges of an element differed by 0.01 e in the median, and by about 0.3 e at most, in perchlorates, where our DFT code's match a calculation with all the electrons."}, "notes": ["A Bader charge is not an oxidation state: in a salt it's usually smaller, and in an alloy it also counts how the atoms share the space.", "Our own script averages the atoms' charges, and gives any maximum of the density on a bond between two like atoms of a non-metal or metalloid to those atoms.", "The values leave out spin–orbit coupling.", "The remaining notes are on the crystal's structure and ground state.", "Few compounds of Pa have been made, so a missing competing phase is likelier than usual.", "The gap in r²SCAN+U may be too narrow, but a U on Mo or W can also open a gap in a crystal that is really a metal.", "The magnetic orders were compared without spin–orbit coupling, which is strong on W, and can change which is lowest.", "r²SCAN+U can choose the wrong magnetic order, or give one to a crystal that really has none."], "caution": "The crystal's structure or ground state is in some doubt; see the notes after the results.", "values": {"mean_charges_e": {"Pa": 2.95, "W": 2.08, "O": -1.26}, "mean_basin_volumes_Å3": {"Pa": 16.1, "W": 14.0, "O": 15.5}}, "structure": {"cell": {"a": 4.284, "c": 10.063}, "sites": [["Pa", "2a", 0, 0, 0], ["W", "2c", 0, 0.5, 0.25], ["O", "4e", 0, 0, 0.2169], ["O", "4f", 0, 0.5, 0.0395]], "relaxed_in": "r²SCAN+U (U = 3 eV on W)", "starting_structure": "a calculated one from the Alexandria database"}, "ground_state": {"method": "r²SCAN+U", "program": "our DFT code", "energy_above_hull_meV_per_atom": 219, "magnetic_order": "antiferromagnetic"}, "notes_on_the_results": {"notes": ["The remaining notes are on the crystal's structure and ground state.", "The lowest calculated mixture of competing phases rests on the fitted energy of W, with which that metal's compounds are usually off by 0.1 eV for each of its atoms, and seldom by over 0.3. Alloys and other metal-rich compounds of W are left out in r²SCAN+U, and one of them might lower the mixture."]}, "run_times": {"this_property": ["Our DFT code, r²SCAN+U single point with Bader charges (12 atoms, 192 k-points, spin-polarised): 2.5 min on 4 vCPUs (Intel Xeon)."]}}